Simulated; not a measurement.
{"formula": "CdMnGa4S8", "space_group": "P-4", "property": "relaxed structure and formation energy", "method": {"name": "r²SCAN", "program": "dft", "known_error": "On compounds other than oxides and halides in our tests, it missed measured formation enthalpies by 0.06 eV per atom and volumes by 1.6% on average. Its competing phases and elements may have used any of our builds. Put on one zero, their energies agreed within 0.13 meV per atom in nine of ten, but about one magnetic run in fifty ended in another state."}, "notes": ["A learned potential took the relaxation's first steps, and DFT finished it. No distortion of lower symmetry was looked for, except any that an order of spins or orbitals brings, so the crystal may be unstable against one.", "The hull is built from a list of measured and predicted phases of these elements, in the same method. Most of those were relaxed by a learned potential and then loosely by DFT, which in a few left the potential's cell as it was.", "In our tests the cohesive energies of 22 transition metals missed by 0.4 eV per atom on average, and a compound carries its elements' errors in proportion.", "A label such as Ga1 counts that element's sites, in the structure's order.", "Our list of phases has no other structure of this formula, so none was compared.", "Its gap is called direct or indirect in the zone of the magnetic cell, which is twice as large as the crystal's primitive cell and folds its bands.", "r²SCAN can choose the wrong magnetic order, or give one to a crystal that really has none."], "caution": "Some of these results are doubtful; see the notes after them.", "structure": {"cell": {"a": 5.527, "c": 10.248}, "sites": [["Cd", "1a", 0, 0, 0], ["Mn", "1d", 0.5, 0.5, 0.5], ["Ga", "1b", 0, 0, 0.5], ["Ga", "1c", 0.5, 0.5, 0], ["Ga", "2g", 0, 0.5, 0.2524], ["S", "4h", 0.2359, 0.2412, 0.3707], ["S", "4h", 0.2695, 0.2684, 0.863]], "relaxed_in": "r²SCAN", "before_relaxation": {"source": "a calculated one, made by putting other elements into a structure from the Materials Project or the Crystallography Open Database and relaxing it with the learned potential PET-OMat", "space_group": "P-4", "cell": {"a": 5.552, "c": 10.416}, "sites": [["Cd", "1a", 0, 0, 0], ["Mn", "1d", 0.5, 0.5, 0.5], ["Ga", "1b", 0, 0, 0.5], ["Ga", "1c", 0.5, 0.5, 0], ["Ga", "2g", 0, 0.5, 0.2534], ["S", "4h", 0.2395, 0.2428, 0.372], ["S", "4h", 0.2684, 0.2687, 0.8626]]}}, "values": {"formation_energy_eV_per_atom": -0.881, "energy_above_hull_meV_per_atom": 1, "cohesive_energy_eV_per_atom": 3.69, "band_gap_eV": 2.52, "gap_is_direct": false, "least_direct_gap_eV": 2.54, "density_g_per_cm3": 3.73, "volume_Å3_per_atom": 22.36, "magnetic_order": "antiferromagnetic", "kind_of_order_is_decided_in_this_method": true, "net_moment_μB_per_formula_unit": 0.0, "dimensions_of_bonding": 3, "is_polar": false, "nearest_neighbours_Å": {"Ga–S": 2.28, "Mn–S": 2.44, "Cd–S": 2.53}, "neighbours": {"Cd": "4 S at 2.53 Å [CdS₄ tetrahedron]", "Mn": "4 S at 2.44 Å [MnS₄ tetrahedron, angles 107 to 114°]", "Ga1, Ga2 and Ga3": "4 S at 2.28 to 2.29 Å [GaS₄ tetrahedron, angles 104 to 118°]", "S1": "2 Ga at 2.28 and 2.29 Å and 1 Mn at 2.44 Å", "S2": "2 Ga at 2.28 and 2.29 Å (112° apart) and 1 Cd at 2.53 Å"}, "shortest_distances_of_other_pairs_Å": {"Mn–Ga": 3.75, "Ga–Ga": 3.75, "Cd–Ga": 3.78}, "lowest_mixture_of_other_formulas": [{"formula": "CdGa2S4", "space_group": "I-4", "share_of_atoms": 0.5, "formation_energy_eV_per_atom": -0.846, "structure_is_from": "the Materials Project"}, {"formula": "MnGa2S4", "space_group": "I-4", "share_of_atoms": 0.5, "formation_energy_eV_per_atom": -0.919, "structure_is_from": "the Materials Project"}], "energy_above_that_mixture_meV_per_atom": 1}, "notes_on_the_results": {"notes": ["Through its 4 S, Cd shares corners with 8 Ga. Through its 4 S, Mn shares corners with 8 Ga. Through its 4 S, Ga1 shares corners with 4 Mn and 4 Ga (Ga–S–Ga 110°). Through its 4 S, Ga2 shares corners with 4 Cd and 4 Ga (Ga–S–Ga 112°). Through its 4 S, Ga3 shares corners with 2 Cd, 2 Mn and 4 Ga (Ga–S–Ga 110 to 112°).", "The formation energy is relative to hcp Cd, antiferromagnetic δ-Mn (lower in r²SCAN than its usual form), α-Ga and orthorhombic S₈.", "The relaxed crystal is itself among the listed phases, one built by analogy with a form of CdMnGa₄Se₈.", "Without a U, the gap in r²SCAN of a compound with moments on an open d shell can be several times too narrow."]}, "run_times": {"relaxation_and_ground_state": ["The learned potential PET-OMat, first guess at the structure, which DFT may not use (14 atoms): 10 s on 4 vCPUs (Intel Xeon).", "r²SCAN single point, 7 runs (spin-polarised): from 8 s (14 atoms, 32 k-points, light settings) to 40 s (28 atoms, 18 k-points, light settings) on 4 vCPUs, summing to 1.9 min.", "r²SCAN single point, 4 runs (spin-polarised): from 10 s (14 atoms, 128 k-points) to 17 s (28 atoms, 16 k-points, light settings) on 16 vCPUs, summing to 60 s.", "r²SCAN relaxation (14 atoms, 36 k-points, spin-polarised, 4 steps): 6 s on 16 vCPUs (AMD EPYC).", "r²SCAN single point with band energies, 3 runs (28 atoms, 64 k-points, spin-polarised): from 27 s (bands at 15 k-points) to 75 s (bands at 50 k-points) on 16 vCPUs, summing to 2.5 min.", "Together these used 65 vCPU-minutes."]}}